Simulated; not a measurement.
{"formula": "Ag2Mo2O7", "space_group": "P-1", "property": "point defect", "of": {"defect": "S on O's site", "site": ["O", "2i", 0.1388, 0.7502, 0.8383]}, "method": {"name": "r²SCAN supercell at one k-point, searched from several starting structures in PBEsol, relaxed in VASP, given its energies by single points in our DFT code, corrected for its size, and set against HSE06's band edges", "program": "VASP 6.6.1 for the supercells' structures, with our DFT code for their energies, our DFT code for the band edges and the permittivity, our DFT code for the search for higher spins, and pydefect 0.10.1 for the correction", "known_error": "This sort of defect wasn't checked systematically, but donors' levels deeper than 0.1 eV were 0.4 eV from measured ones on average, and anion vacancies' 0.6 eV; formation energies were 0.5 eV off for Schottky and Frenkel pairs, nearly all in halides, and a like calculation of neutral oxygen vacancies was 0.8 eV off. All those tests but the oxygen vacancies' had VASP's energies for the supercells, and not our DFT code's. For those energies the cells weren't relaxed again in our DFT code, which would usually change the energies only slightly."}, "notes": ["The remaining notes are on the crystal's structure and ground state.", "r²SCAN puts Cu's and Ag's filled d levels too high, so such a compound's gap is typically 0.8 to 1.5 eV too narrow, and can close."], "caution": "Some of these results are doubtful; see the notes after them.", "values": {"host_band_gap_eV": 3.08, "stable_charges": null, "transition_levels": [{"charges": "+4/+3", "above_valence_band_eV": null, "below_conduction_band_eV": null}, {"charges": "+3/+2", "above_valence_band_eV": null, "below_conduction_band_eV": null}, {"charges": "+2/+1", "above_valence_band_eV": null, "below_conduction_band_eV": null}, {"charges": "+1/0", "above_valence_band_eV": null, "below_conduction_band_eV": null}], "formation_energy_with_fermi_level_at_valence_band_top_eV": {"+4": null, "+3": null, "+2": null, "+1": null, "0": 5.5}, "formation_energy_with_fermi_level_in_mid_gap_eV": 5.5, "growth_for_these_energies": {"chemical_potentials_from_elements_at_0_K_eV": {"S": -3.88, "O": -0.83}, "in_equilibrium_with": ["elemental Ag", "solid Ag₄Mo₅O₁₇ (structure by analogy)", "solid Ag₃SO₄ from our own calculations"]}, "unpaired_electrons": {"+4": null, "+3": 1, "+2": 2, "+1": 1, "0": 0}}, "structure": {"cell": {"a": 6.07, "b": 7.523, "c": 7.672, "alpha": 111.51, "beta": 92.5, "gamma": 113.14}, "sites": [["Ag", "2i", 0.2061, 0.2135, 0.2255], ["Ag", "2i", 0.2266, 0.7286, 0.5428], ["Mo", "2i", 0.2408, 0.7295, 0.0433], ["Mo", "2i", 0.3293, 0.3247, 0.7472], ["O", "2i", 0.075, 0.3789, 0.8928], ["O", "2i", 0.1388, 0.7502, 0.8383], ["O", "2i", 0.1669, 0.0537, 0.6667], ["O", "2i", 0.2501, 0.3902, 0.5647], ["O", "2i", 0.3571, 0.6409, 0.2682], ["O", "2i", 0.374, 0.9904, 0.2174], ["O", "2i", 0.4955, 0.3347, 0.0329]], "relaxed_in": "r²SCAN", "starting_structure": "a measured one from the Crystallography Open Database"}, "ground_state": {"method": "r²SCAN", "program": "our DFT code", "energy_above_hull_meV_per_atom": 0, "magnetic_order": "none"}, "notes_on_the_results": {"notes": ["Charges from +4 to −2 were calculated, in a supercell of 88 atoms whose images lie 10.0 Å apart. There, at one mean-value k-point, away from Γ, VASP relaxed 26 defect structures with PBEsol, and then, with r²SCAN, the best at each charge that the defect held. A relaxation stops, often at its first step in the second functional, once it is predicted to gain under 4 meV more in the first or 8 meV in the second, and that gain is counted. One that runs out of steps may have up to 50 meV left. The size correction (after Kumagai and Oba) uses a static permittivity of 10 to 24 by axis. Of three sites it is on the one that is lowest at a charge of 0, by 0.14 and 1.42 eV in PBEsol. Its other charges were started only there, and on another site its levels may differ. Of the seven sites that O has, only three were calculated.", "Aligned by the mean electrostatic potential, HSE06's valence-band top lies 0.75 eV below r²SCAN's, and its conduction-band bottom 0.34 eV above r²SCAN's, whose gap is 2.00 eV with the supercell's settings. Unless it is said below, a deep level stays put while those edges move, so its depth changes by that edge's shift.", "The formation energies and levels are from single points in our DFT code with r²SCAN, at the same k-point, on the structures that VASP relaxed: the perfect cell's and the defect's at charges of +4, +3, +2, +1, 0, −1 and −2, and also as the trapped hole distorts it. The elements' energies are our DFT code's too, as the chemical potentials are. The structures, the spins, the orbitals that decide which states count and the relaxation that follows a capture are VASP's. So are r²SCAN's own gap and band edges above, and the energy by which the perfect crystal traps a carrier, which therefore compares only roughly with the energies here.", "At a charge of 0, it has 1 Mo at 2.21 Å and 2 Ag at 2.38 Å, where O had 1 Mo at 1.75 Å and 2 Ag at 2.27 to 2.31 Å, and lies 0.3 Å off the site. At a charge of −1, with one unpaired electron and 72% of the atoms' spin on one Mo, it has 1 Mo at 2.27 Å and 2 Ag at 2.31 to 2.34 Å, where O had 1 Mo at 1.75 Å and 2 Ag at 2.27 to 2.31 Å, and lies 0.3 Å off the site. At a charge of +1, with one unpaired electron and 49% of the atoms' spin on one S and one Ag, it has 3 Ag at 2.32 to 2.64 Å and 1 Mo at 2.39 Å, where O had 1 Mo at 1.75 Å and 2 Ag at 2.27 to 2.31 Å, and lies 0.7 Å off the site. At a charge of +2, with two unpaired electrons and 46% of the atoms' spin on one S and one Ag, it has 3 Ag at 2.33 to 2.58 Å, 1 Mo at 2.56 Å and 2 O at 2.80 Å, where O had 1 Mo at 1.75 Å and 2 Ag at 2.27 to 2.31 Å, and lies 0.8 Å off the site. At a charge of −2, it has 3 Ag at 2.30 to 2.76 Å and 1 Mo at 2.36 Å, where O had 1 Mo at 1.75 Å and 2 Ag at 2.27 to 2.31 Å.", "By these energies the crystal can't form from O₂ at 1000 K and 1 bar (−1.10 eV for O), so the growth that needs the least of that gas is taken, whether or not it is the best.", "Where a closed shell's last filled and first empty orbitals lay close in energy and were at least partly localised, our DFT code relaxed it in r²SCAN both without spin and as a triplet. For the charge of +4, where they lay 0.18 eV apart, the triplet puts a hole into the valence band, and so isn't counted as a state of the defect; its total energy is 0.12 eV higher than the closed shell's. With the true, wider gap the defect might hold such a triplet, so the spin at +4 is unsure in r²SCAN. No state with opposed spins and no net moment was sought.", "The following capture's numbers are only for information, and aren't settled, since the energy of one of its two charges isn't. At a charge of +1 the defect can capture an electron from the conduction-band bottom, which frees 2.22 eV. The atoms then move, by 7.7 amu^½ Å in mass-weighted distance, and give 0.64 eV to phonons, so the emission peaks at 1.58 eV. Of that relaxation, 0.19 eV is the correction for the cell's size, mostly for the ions' polarisation beyond it. The motion and its forces are only those within the cell. By the forces that set off that motion, the phonons' mean energy is 41 meV. That makes the band 0.38 eV wide at half its height in the cold, and 0.47 eV at 300 K. The classical barrier to capture and the Huang–Rhys factor are too sensitive to the small forces that were left on the initial structure to be given. Any error in HSE06's gap passes into these energies. Stiff modes rule the phonons' mean energy, and far softer ones the atoms' motion, so a Huang–Rhys factor made from that energy couldn't be trusted. The electron is taken from its band's edge, though by this method it first traps itself in this crystal, by 0.28 eV, which would lower the zero-phonon line by as much. In our tests in GaN, this method's emission peaks were 0.15 to 0.9 eV too low.", "This method gives each carrier all of its band edge's move from r²SCAN to HSE06, or none of it, though a carrier may really take a part. Carriers that several atoms near the defect share are given none, which may leave the calculated state too low at a charge of +4, +3, +2 and +1. So the energy at a charge of +4, +3, +2 or +1 turns on that, and isn't settled. That leaves the list of stable charges and the levels (+4/+3), (+3/+2), (+2/+1) and (+1/0) unsettled.", "At a charge of −1, but for the move of the conduction-band bottom to HSE06's, electrons are bound hardly more deeply than in the perfect crystal, if at all, and may lie on the host. So that charge isn't counted. Whether a charge more negative than 0 is stable isn't known, since that turns on an energy that this method can't give.", "The supercell's shape and volume were held, and the strain around this S reaches its images, so the formation energies may be too high or too low.", "The size correction reaches 1.8 eV, so the energy at a charge of +4 is less sure. By this method, the last hole at a charge of +4 and +3 is bound hardly more deeply, if at all, than one that traps itself in the perfect crystal, which gains 0.35 eV with its self-interaction avoided. So it may belong or pass to the host, and those charges may not be stable. Its structure at a charge of +4 and +3 isn't described here, and may differ by bonds that are broken or made. No charge more positive than +4 was calculated, though it may reach one, so a level may be missing, and the formation energy too high. Each charge's spin was chosen at a k-point that splits degenerate levels, and in PBEsol unless another came close there or a triplet was run as above, so a higher one may be the true one. An electron that might trap itself beside it wasn't sought. Only the nearest neighbours are listed, so longer bonds may be left out. In such a compound of Mo, HSE06's gap may be too wide as well as too narrow, and the levels' depths err with it. The edges' error also passes into the formation energies of charged states, and of those with a shallow or localised carrier.", "Another form of this crystal is 2 meV per atom lower, so this one may be unstable to a distortion that this supercell can't hold.", "With two or more holes, this defect may have a lower structure than the search found, since the atoms around it can then bond or move in more ways than were tried. So the values that this is likeliest to change aren't given, and the others are for the structures that were found."]}, "run_times": {"this_property": ["Our DFT code, r²SCAN single point (22 atoms, 36 k-points): 15 s on 4 vCPUs (AMD EPYC).", "Our DFT code, HSE06 single point with band energies (22 atoms, 36 k-points, bands at 2 k-points): 2.8 min on 16 vCPUs (AMD EPYC).", "Our DFT code, r²SCAN single point with band energies (22 atoms, 64 k-points, bands at 4 k-points): 10 s on 16 vCPUs (AMD EPYC).", "Our DFT code, r²SCAN DFPT Γ-point phonons, permittivity and Born charges with their ground state (22 atoms, 64 k-points, further k-points of its own for the field's response): 92 s on 16 vCPUs (AMD EPYC).", "pydefect, finite-size charge corrections, 36 runs: 2 to 5 s each on 4 vCPUs, summing to 1.9 min.", "Our DFT code, r²SCAN relaxation of a supercell's atoms, to compare its spins, 2 runs (88 atoms, 1 k-point): 2.7 min (5 steps) and 8.6 min (spin-polarised, 7 steps) on 4 vCPUs (Intel Xeon).", "Our DFT code, r²SCAN single point, 9 runs (88 atoms, 1 k-point): from 20 s to 91 s (spin-polarised, charged cell) on 4 vCPUs (Intel Xeon), summing to 8.2 min.", "Our DFT code, r²SCAN single point with band energies (22 atoms, 64 k-points, bands at 14 k-points): 48 s on 4 vCPUs (Intel Xeon).", "Its runs, timed or not, include those on the perfect crystal, and any on an element, but not those behind its hull of competing phases."]}}